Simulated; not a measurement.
{"formula": "Ti6Sn2ON", "space_group": "C2/m", "property": "magnetic ground state among collinear orders", "method": {"name": "r²SCAN", "program": "dft", "known_error": "On metals with no moment on V to Ni or in an f shell in our tests, it told rightly whether a magnet has a net moment or is an antiferromagnet in 4 of 7, gave moments to 7 of 18 that have no magnetic order, and made weak magnets' moments several times too large. Its competing phases and elements may have used any of our builds. Put on one zero, their energies agreed within 0.13 meV per atom in nine of ten, but about one magnetic run in fifty ended in another state."}, "notes": ["The moments are spins alone, and a site's is that within a sphere whose radius is about 0.4 of its atom's shortest bond.", "A label such as Ti2 counts that element's sites, in the structure's order.", "The values leave out spin–orbit coupling."], "caution": "Some of these results are doubtful; see the notes after them.", "values": {"magnetic_order": "antiferromagnetic", "kind_of_order_is_decided_in_this_method": false, "net_moment_μB_per_formula_unit": 0.0, "site_moments_μB": {"Ti2": [0.11, -0.11]}}, "structure": {"cell": {"a": 10.288, "b": 5.655, "c": 6.571, "beta": 129.5}, "sites": [["Ti", "4i", 0.2513, 0, 0.1953], ["Ti", "8j", 0.0448, 0.2535, 0.2991], ["Sn", "4i", 0.2499, 0, 0.7801], ["O", "2a", 0, 0, 0], ["N", "2d", 0, 0.5, 0.5]], "relaxed_in": "r²SCAN", "starting_structure": "a calculated one from the Alexandria database"}, "ground_state": {"method": "r²SCAN", "program": "dft", "energy_above_hull_meV_per_atom": 57}, "notes_on_the_results": {"notes": ["Its moments are too faint for the states to be ranked, so the kind of order isn't decided.", "Spins are opposed in all of the Ti2–Ti2 pairs at 2.79 Å and in all at 2.87 Å. The spins form alternating (011) layers, 1.9 Å apart. The pairs that O or N bridges at over 140° are Ti–N–Ti at 4.32 Å (180°), all parallel; and Ti–O–Ti at 4.46 Å (180°), all parallel. DFT often gives a metal weak moments that the real one lacks, so this one's may not be real.", "This is the lowest state found from 17 collinear starts. With the two compared states relaxed and with the full k-points, this state lies 81 meV per magnetic atom below parallel spins. The atoms that count as magnetic here are 2/3 of the Ti.", "This order's structure is far from that of the state with which it's compared, and no relaxation from it ended with parallel spins, so their difference needn't be a coupling of the spins."]}}